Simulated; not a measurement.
{"series": "Capture at the levels of Ca_Al–Y_Al in α-Al₂O₃", "what_changes": "the charge", "about": "These values are gathered from the members' own records, and the series may have further members that aren't given here. A pair of members is compared in the methods that have both. The methods disagree on it if two put it in opposite orders, each by more than any stated margin, and it's otherwise too close to tell if one is within that margin. Signs are counted likewise. A percentage is null where the mean size is within the margin. Agreement between methods doesn't show that they're right.", "quantities": [{"quantity": "the level above the valence band, in eV", "methods_and_checks": ["DFT, in supercells of 120 to 224 sites, with the screened hybrid HSE06, r²SCAN with 1/ε∞ of exact exchange (DD-r²SCAN), the middle-range hybrid HISS and plain r²SCAN. Each has its own band edges and its own curves, along the line between the two charges' minima. A small v is a vacancy. HSE06's levels passed their lab check, missing 55 measured ones, mostly in Si, Ge and GaN, by 0.13 eV on average (10% of the gap), while HISS's and r²SCAN's failed it. HSE06's differences within a host missed by 0.14 eV, nearly their own mean size, its only three in oxides were about 0.4 eV too shallow, and no gate oxide or silicon nitride was checked."], "members": [{"member": "(+2/+1)", "note": "Its own record has further notes. It's outside the gap in r²SCAN. The search for starts, in HSE06 or r²SCAN, met a state well under its own lowest Ca_Al–Y_Al(+2), at this charge or another, in which the host had rearranged further or another defect had formed. That state wasn't taken as a start. The search for starts, in HSE06 or r²SCAN, met a state well under its own lowest Ca_Al–Y_Al(+1), at this charge or another, in which the host had rearranged further or another defect had formed. That state wasn't taken as a start.", "HSE06": 0.33, "DD-r²SCAN": 1.42, "HISS": 0.87, "r²SCAN": -0.38}, {"member": "(+1/0)", "note": "Its own record has further notes. The search for starts, in HSE06 or r²SCAN, met a state well under its own lowest Ca_Al–Y_Al(+1), at this charge or another, in which the host had rearranged further or another defect had formed. That state wasn't taken as a start.", "HSE06": 0.54, "DD-r²SCAN": 1.51, "HISS": 0.96, "r²SCAN": 0.02}, {"member": "(0/-1)", "HSE06": 1.18, "DD-r²SCAN": 2.17, "HISS": 1.61, "r²SCAN": 0.62}], "agreement": {"margin": 0.03, "all methods": {"on_each_pair's_order": {"agree": 3, "disagree": 0}}, "DD-r²SCAN against HSE06": {"on_each_member's_sign": {"agree": 3, "disagree": 0}, "on_each_pair's_order": {"agree": 3, "disagree": 0}, "mean_difference": 1.02, "mean_absolute_difference_as_percent_of_the_mean_size": 148.8, "mean_absolute_difference_in_changes_between_members_as_percent_of_their_mean_size": 14.1}, "HISS against HSE06": {"on_each_member's_sign": {"agree": 3, "disagree": 0}, "on_each_pair's_order": {"agree": 3, "disagree": 0}, "mean_difference": 0.463, "mean_absolute_difference_as_percent_of_the_mean_size": 67.8, "mean_absolute_difference_in_changes_between_members_as_percent_of_their_mean_size": 14.1}, "r²SCAN against HSE06": {"on_each_pair's_order": {"agree": 3, "disagree": 0}, "mean_difference": -0.597, "mean_absolute_difference_as_percent_of_the_mean_size": 87.3, "mean_absolute_difference_in_changes_between_members_as_percent_of_their_mean_size": 22.4}}}, {"quantity": "the mean of the two charges' relaxation energies, in eV", "methods_and_checks": ["DFT, in supercells of 120 to 224 sites, with the screened hybrid HSE06, r²SCAN with 1/ε∞ of exact exchange (DD-r²SCAN), the middle-range hybrid HISS and plain r²SCAN. Each has its own band edges and its own curves, along the line between the two charges' minima. A small v is a vacancy. These missed their lab check: 20 in HSE06, mostly in GaN, were too large by 0.17 eV on average (53% of their mean), as an offset and not a factor, though changes within a host were good to 28%."], "members": [{"member": "(+2/+1)", "note": "Its own record has further notes. HSE06's, HISS's and r²SCAN's rest on an extended curve.", "HSE06": 1.48, "DD-r²SCAN": 1.76, "HISS": 1.79}, {"member": "(+1/0)", "note": "Its own record has further notes. HSE06's and HISS's rest on an extended curve.", "HSE06": 1.33, "DD-r²SCAN": 1.67, "HISS": 1.71, "r²SCAN": 0.52}, {"member": "(0/-1)", "HSE06": 1.29, "DD-r²SCAN": 1.57, "HISS": 1.55, "r²SCAN": 0.85}]}, {"quantity": "the classical barrier to capturing a hole, in eV, where the level is in the gap and the curves give one under 2.5", "methods_and_checks": ["DFT, in supercells of 120 to 224 sites, with the screened hybrid HSE06, r²SCAN with 1/ε∞ of exact exchange (DD-r²SCAN), the middle-range hybrid HISS and plain r²SCAN. Each has its own band edges and its own curves, along the line between the two charges' minima. A small v is a vacancy. These missed their lab check: half of 16 in HSE06 were 0.12 to 2.3 eV where the measured activation energy is under 0.09, so a high one doesn't show that the real capture is slow."], "members": [{"member": "(+2/+1)", "note": "Its own record has further notes. HSE06's rests on an extended curve.", "DD-r²SCAN": 0.01}, {"member": "(+1/0)", "note": "Its own record has further notes. HSE06's, DD-r²SCAN's and HISS's rest on an extended curve.", "HSE06": 0.09, "DD-r²SCAN": 0.0, "HISS": 0.06}, {"member": "(0/-1)", "note": "HSE06's, DD-r²SCAN's and HISS's rest on an extended curve.", "HSE06": 0.01, "HISS": 0.01, "r²SCAN": 0.0}]}]}